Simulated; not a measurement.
{"formula": "RuC4O4", "space_group": "Ibam", "property": "point defect", "of": {"defect": "interstitial H"}, "method": {"name": "r²SCAN+rVV10 supercell at one k-point, searched from several starting structures in PBEsol, corrected for its size, and set against HSE06's band edges", "program": "VASP 6.6.1, with our DFT code for the band edges and the permittivity, and pydefect 0.10.1 for the correction"}, "notes": ["Charges from +1 to −1 were calculated, in a supercell of 90 atoms whose images lie 11.6 Å apart. There, at one mean-value k-point, away from Γ, VASP relaxed 15 defect structures with PBEsol, and then, with r²SCAN+rVV10, the best at each charge that the defect held. A relaxation stops, often at its first step in the second functional, once it is predicted to gain under 4 meV more in the first or 8 meV in the second, and that gain is counted. One that runs out of steps may have up to 50 meV left. The size correction (after Kumagai and Oba) uses a static permittivity of 3.4 to 11.5 by axis.", "Only its likeliest places were calculated, so a lower one may have been missed. Only the nearest neighbours are listed, so longer bonds may be left out.", "The remaining notes are on the crystal's structure and ground state.", "The gap in r²SCAN+rVV10 is typically 20 to 30% too narrow, by our tests."], "caution": "Some of these results are doubtful; see the notes after them.", "values": {"stable_charges": null, "transition_levels": null, "formation_energy_with_fermi_level_at_valence_band_top_eV": null, "formation_energy_with_fermi_level_in_mid_gap_eV": null}, "structure": {"cell": {"a": 6.768, "b": 13.975, "c": 5.726}, "sites": [["Ru", "4c", 0, 0, 0], ["C", "8j", 0.1211, 0.1257, 0], ["C", "8j", 0.2578, 0.9403, 0], ["O", "8j", 0.0904, 0.4045, 0], ["O", "8j", 0.1923, 0.1998, 0]], "relaxed_in": "r²SCAN+rVV10", "starting_structure": "a calculated one from the Materials Project"}, "ground_state": {"method": "r²SCAN+rVV10", "program": "our DFT code", "energy_above_hull_meV_per_atom": 230, "magnetic_order": "none"}, "notes_on_the_results": {"notes": ["The band edges are HSE06's, by our DFT code, 3.1 eV apart. Aligned by the mean electrostatic potential, HSE06's valence-band top lies 0.13 eV below r²SCAN+rVV10's, and its conduction-band bottom 0.53 eV above r²SCAN+rVV10's, whose gap is 2.45 eV with the supercell's settings. Unless it is said below, a deep level stays put while those edges move, so its depth changes by that edge's shift.", "The defect's levels aren't settled, since at a charge of +1 a run didn't finish or didn't settle.", "The study goes on without counting those runs of the defect, so none of the numbers below is settled. As the Fermi level rises through the gap, the defect's charge goes from +1 to 0, then −1. (+1/0) isn't settled: it comes out 1.06 eV above the valence-band top and 2.05 eV below the conduction-band bottom, but would move towards the trapped hole's level by as much as that one is too deep. The crossing (+1/−1) doesn't depend on that, and lies 1.22 eV above the valence-band top. (0/−1) lies 1.37 eV above the valence-band top and 1.73 eV below the conduction-band bottom: its hole traps itself on and around one Ru (one with 4 C and 2 Ru neighbours). That comes from the closed shell's own orbital, counted from the band edge, which avoids the self-interaction that spreads such a carrier. This level moves with that edge, so HSE06's shift is no part of its depth. In our tests a carrier that spreads this far over its neighbours came out 0.2 to 0.3 eV too deep in a cell of the usual size. A missing state could only deepen the acceptor level.", "At a charge of +1, it has 2 Ru at 1.72 Å. At a charge of −1, it has 1 C at 1.12 Å, and one O atom has moved 0.9 Å away from it. At a charge of 0 the defect has the trapped hole. 33% of its orbital is on one Ru, with 20% on one O, 10% on one H, 9% on another Ru and 8% on one C nearby. The first Ru's 4 bonds to C, of 1.90 to 2.15 Å, change by between −0.08 and +0.02 Å, and its 2 bonds to Ru, of 2.87 to 2.91 Å, shorten by between 0.01 and 0.03 Å.", "Formation energy, not settled: 1.37 eV with the Fermi level in mid-gap (0.50 eV at the valence-band top and −0.18 eV at the conduction-band bottom), under the conditions of growth that favour the defect most, with a chemical potential, counted from the element at 0 K, of −0.71 eV for H, in equilibrium with H₂ gas at 1000 K and 1 bar. Steam and other gaseous compounds are counted only as solids at 0 K, so in a crystal that hydrogen reduces easily the true energy is higher. Where the energy is below zero, the defect would form until it had moved the Fermi level. From H₂ gas at 1000 K and 1 bar, whatever else that would form, H⁺ costs 0.50 eV with the Fermi level at the valence-band top.", "At a charge of 0 the defect can capture an electron from the conduction-band bottom, which frees 1.73 eV. Its luminescence isn't settled, since its levels aren't, so these numbers are only for information. The atoms then move, by 3.8 amu^½ Å in mass-weighted distance, and give 0.70 eV to phonons, so the emission peaks at 1.03 eV. Of that relaxation, 0.17 eV is the correction for the cell's size, mostly for the ions' polarisation beyond it. The motion and its forces are only those within the cell. By the forces that set off that motion, the phonons' mean energy is 95 meV, and so the Huang–Rhys factor is 7.3. That makes the band 0.61 eV wide at half its height in the cold, and 0.62 eV at 300 K. The two states' parabolas cross 0.38 eV up, which is the classical barrier to capture without light. Any error in HSE06's gap passes into these energies.", "At a charge of +1 at least one starting structure didn't settle, or rearranged the whole cell, and is left out."], "on_the_method": {"known_error": "This sort of defect wasn't checked systematically, but donors' levels deeper than 0.1 eV were 0.4 eV from measured ones on average, and anion vacancies' 0.6 eV; formation energies were 0.5 eV off for Schottky and Frenkel pairs, nearly all in halides, and a like calculation of neutral oxygen vacancies was 0.8 eV off."}}, "run_times": {"this_property": ["Our DFT code, r²SCAN single point, 2 runs (18 atoms): 6 s (32 k-points) and 21 s (147 k-points) on 4 vCPUs.", "Our DFT code, r²SCAN single point with band energies (18 atoms, 32 k-points, bands at 62 k-points): 7 s on 16 vCPUs (AMD EPYC).", "Our DFT code, r²SCAN single point with band energies (18 atoms, 32 k-points, bands at 15 k-points): 20 s on 4 vCPUs (Intel Xeon).", "Our DFT code, HSE06 single point with band energies (18 atoms, 32 k-points, bands at 1 k-point): 43 s on 16 vCPUs (AMD EPYC).", "Our DFT code, r²SCAN single point with band energies (18 atoms, 75 k-points, bands at 4 k-points): 10 s on 4 vCPUs (Intel Xeon 6975P-C).", "Our DFT code, r²SCAN DFPT Γ-point phonons, permittivity and Born charges with their ground state (18 atoms, 72 k-points, further k-points of its own for the field's response): 41 s on 16 vCPUs (AMD EPYC).", "pydefect, finite-size charge corrections, 41 runs: 2 to 7 s each on 4 vCPUs, summing to 2.9 min.", "Its runs, timed or not, include those on the perfect crystal, and any on an element, but not those behind its hull of competing phases."]}}